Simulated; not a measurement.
{"formula": "Bi2Se2S", "space_group": "R-3m", "property": "electric field gradients and quadrupole couplings", "method": {"name": "r²SCAN+rVV10", "program": "dft", "known_error": "In our tests on 74 crystals, 83 quadrupole couplings of various elements lay typically 10% from the measured ones, and within 25% four times in five, though small ones can be far off."}, "notes": ["The gradients are for atoms at rest. Vzz is the tensor's principal value of largest size. A coupling is the size of eQVzz/h, for the isotope's tabulated quadrupole moment Q (Stone, IAEA, INDC(NDS)-0833, 2021, and for Bi arXiv:2503.19488). The gradients are calculated with harder PAW data than usual, which can change the gradients at elements other than Bi by about a tenth.", "Spin–orbit coupling is left out, which can move the gradients at and beside Bi. In our tests it moved some heavy elements' by next to nothing, and Bi's in Bi₂Se₃ by over half.", "The remaining notes are on the crystal's structure and ground state.", "Without spin–orbit coupling, the gap in r²SCAN+rVV10 of a compound of Pb, Bi or Po can be far wider than the real one, as it is in PbTe and Bi₂Te₃.", "With spin–orbit coupling a gap in r²SCAN+rVV10 is usually too narrow, so it needn't be nearer the real one than the gap without."], "caution": "The crystal's structure or ground state is in some doubt; see the notes after the results.", "values": {"sites": {"Bi": {"Vzz_1e21_V_per_m2": 0.55, "asymmetry": 0.0, "Vzz_axis": "along c", "isotope": "209Bi", "quadrupole_coupling_size_MHz": 5.66, "highest_NQR_line_MHz": 0.943}, "Se": {"Vzz_1e21_V_per_m2": -2.19, "asymmetry": 0.0}, "S": {"Vzz_1e21_V_per_m2": 2.31, "asymmetry": 0.0, "isotope": "33S", "quadrupole_coupling_size_MHz": 3.88, "highest_NQR_line_MHz": 1.94}}}, "structure": {"cell": {"a": 4.096, "c": 28.965}, "sites": [["Bi", "6c", 0, 0, 0.3962], ["Se", "6c", 0, 0, 0.216], ["S", "3a", 0, 0, 0]], "relaxed_in": "r²SCAN+rVV10", "starting_structure": "a calculated one from the Alexandria database"}, "ground_state": {"method": "r²SCAN+rVV10", "program": "dft", "energy_above_hull_meV_per_atom": 0, "magnetic_order": "none"}, "notes_on_the_results": {"notes": ["By Löwdin's projections, Bi's p orbital along the axis of Vzz holds 0.76 electrons, and the two across it 0.77 each on average. These counts move charge from anions to cations, so they compare only between sites with like neighbours, and to about 0.03 electron. So small an imbalance says little about the gradient.", "The remaining notes are on the crystal's structure and ground state.", "Learned potentials relaxed some other structures of this formula and put them higher, and DFT didn't calculate them, so one may still be lower."]}, "run_times": {"this_property": ["r²SCAN+rVV10 single point with electric field gradients (5 atoms, 338 k-points, 800 eV cutoff): 22 s on 4 vCPUs (AMD EPYC).", "r²SCAN+rVV10 single point (5 atoms, 338 k-points): 14 s on 4 vCPUs (AMD EPYC).", "Together these used 2.4 vCPU-minutes."]}}